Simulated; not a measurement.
{"formula": "Li2NpGeSe4", "space_group": "P2/m", "property": "relaxed structure and formation energy", "method": {"name": "r²SCAN", "program": "dft", "known_error": "On compounds of Pa to Cm in our tests, with or without rVV10, it missed over 50 measured formation enthalpies by 0.07 to 0.08 eV per atom and 147 volumes by 2.2% on average."}, "notes": ["A learned potential took the relaxation's first steps, and DFT finished it. No distortion of lower symmetry was looked for, except any that an order of spins or orbitals brings, so the crystal may be unstable against one.", "The values with spin–orbit coupling rest on a further run, with no atom moved and the spins started along c. All the others leave it out. With Pa to Cm we haven't tested the coupling's effect on the formation energy against measurement, and it can differ much between functionals and between programs.", "The hull is built from a list of measured and predicted phases of these elements, in the same method. Most of those were relaxed by a learned potential and then loosely by DFT, which in a few left the potential's cell as it was.", "In our tests the cohesive energies of Th to Cm missed by up to 1 eV per atom.", "A label such as Li1 counts that element's sites, in the structure's order.", "The formation energy is relative to bcc Li, α-Np, diamond Ge and trigonal Se.", "Our list of phases has no other structure of this formula, so none was compared.", "A partly filled 5f shell has several states in r²SCAN, and a calculation can end in one that is up to 0.1 eV per atom above the lowest, with another gap and another ranking of the magnetic orders.", "The moments on neptunium are the spins alone, without the orbital moment, which opposes the spin and is usually as large or larger. The real moments on neptunium, and their order, may be quite different, or they may vanish.", "Neptunium has no stable isotope, so this crystal is radioactive.", "r²SCAN can choose the wrong magnetic order, or give one to a crystal that really has none."], "structure": {"cell": {"a": 6.762, "b": 4.062, "c": 7.056, "beta": 109.64}, "sites": [["Li", "1a", 0, 0, 0], ["Li", "1f", 0, 0.5, 0.5], ["Np", "1e", 0.5, 0.5, 0], ["Ge", "1g", 0.5, 0, 0.5], ["Se", "2m", 0.2496, 0, 0.748], ["Se", "2n", 0.2562, 0.5, 0.2481]], "relaxed_in": "r²SCAN", "before_relaxation": {"source": "a calculated one from the Alexandria database", "space_group": "P2/m", "cell": {"a": 6.749, "b": 4.05, "c": 7.072, "beta": 109.78}, "sites": [["Li", "1a", 0, 0, 0], ["Li", "1f", 0, 0.5, 0.5], ["Np", "1e", 0.5, 0.5, 0], ["Ge", "1g", 0.5, 0, 0.5], ["Se", "2m", 0.2489, 0, 0.7483], ["Se", "2n", 0.2542, 0.5, 0.2469]]}}, "values": {"formation_energy_eV_per_atom": -1.195, "energy_above_hull_meV_per_atom": 69, "cohesive_energy_eV_per_atom": 3.88, "band_gap_eV": 0.47, "gap_is_direct": false, "least_direct_gap_eV": 0.52, "density_g_per_cm3": 5.82, "volume_Å3_per_atom": 22.82, "magnetic_order": "antiferromagnetic", "kind_of_order_is_decided_in_this_method": true, "net_moment_μB_per_formula_unit": 0.0, "formation_energy_with_spin_orbit_eV_per_atom": -1.189, "band_gap_with_spin_orbit_eV": 0.43, "dimensions_of_bonding": 3, "is_polar": false, "nearest_neighbours_Å": {"Np–Se": 2.78, "Ge–Se": 2.81, "Li–Se": 2.83}, "neighbours": {"Li1": "6 Se (2 at 2.83 and 4 at 2.85 Å) [LiSe₆ octahedron]", "Li2": "6 Se (4 at 2.84 and 2 at 2.87 Å) [LiSe₆ octahedron]", "Np": "6 Se (2 at 2.78 and 4 at 2.85 Å) [NpSe₆ octahedron]", "Ge": "6 Se (2 at 2.81 and 4 at 2.83 Å) [GeSe₆ octahedron]", "Se1": "1 Ge at 2.81 Å, 3 Li (1 at 2.83 and 2 at 2.84 Å) and 2 Np at 2.85 Å", "Se2": "1 Np at 2.78 Å, 2 Ge at 2.83 Å and 3 Li (2 at 2.85 and 1 at 2.87 Å)"}, "shortest_distances_of_other_pairs_Å": {"Li–Np": 3.94, "Li–Ge": 3.94}, "lowest_mixture_of_other_formulas": [{"formula": "Li4GeSe4", "space_group": "P4_2/nmc", "share_of_atoms": 0.422, "formation_energy_eV_per_atom": -1.101, "structure_is_by_analogy": true}, {"formula": "Np2Se3", "space_group": "Pnma", "share_of_atoms": 0.312, "formation_energy_eV_per_atom": -1.964, "structure_is_by_analogy": true}, {"formula": "LiGeSe2", "space_group": "P-1", "share_of_atoms": 0.25, "formation_energy_eV_per_atom": -0.742}, {"formula": "Ge", "share_of_atoms": 0.016}], "energy_above_that_mixture_meV_per_atom": 69}, "notes_on_the_results": {"notes": ["Through its 6 Se, Li1 shares edges with 6 Li, 4 Np and 2 Ge, and corners with 6 Ge. Through its 6 Se, Li2 shares edges with 6 Li, 2 Np and 4 Ge, and corners with 6 Np. Through its 6 Se, Np shares edges with 6 Li, 2 Np and 4 Ge, and corners with 6 Li. Through its 6 Se, Ge shares edges with 6 Li, 4 Np and 2 Ge, and corners with 6 Li.", "Its gap is called direct or indirect in the zone of the magnetic cell, which is twice as large as the crystal's primitive cell and folds its bands. r²SCAN puts the filled 5f levels of neptunium too high and the empty ones too low, so the real gap may be much wider than r²SCAN's.", "Spin–orbit coupling changes the gap by at most a third, and on average narrows the direct gaps by under a third of the least one, so the bands are taken not to be inverted by it."]}, "run_times": {"relaxation_and_ground_state": ["The learned potential PET-OMat, first guess at the structure, which DFT may not use (8 atoms): 11 s on 4 vCPUs (AMD EPYC).", "r²SCAN single point, 14 runs (spin-polarised): from 78 s (16 atoms, 36 k-points, light settings) to 4.3 min (16 atoms, 30 k-points, light settings) on 4 vCPUs (Intel Xeon), summing to 38 min.", "r²SCAN single point, 3 runs (spin-polarised): from 3.2 min (8 atoms, 256 k-points) to 5.2 min (16 atoms, 112 k-points) on 16 vCPUs (Intel Xeon), summing to 12 min.", "r²SCAN relaxation (8 atoms, 120 k-points, spin-polarised, 8 steps): 2.3 min on 16 vCPUs (Intel Xeon).", "r²SCAN single point with band energies, 5 runs (16 atoms, spin-polarised): from 45 s (36 k-points, bands at 14 k-points) to 2.6 min (112 k-points, bands at 125 k-points) on 16 vCPUs, summing to 8.8 min.", "r²SCAN+SOC single point with band energies, 2 runs (16 atoms, 36 k-points): 3.2 min (bands at 14 k-points) and 32 min (with a search for the band edges over many further k-points) on 16 vCPUs.", "Together these used 18 vCPU-hours."]}}